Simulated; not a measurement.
{"formula": "CoAuF5", "space_group": "C2/c", "property": "band gap", "method": {"name": "HSE06, without phonons or spin–orbit coupling, but for the values that name the coupling", "program": "dft", "known_error": "In our tests on 44 magnetic insulators of 3d metals, HSE06 missed the measured gap, mostly an edge of absorption, by 0.7 eV on average, and was usually too wide."}, "notes": ["HSE06's band edges were sought on its k-mesh, at points where the ground state's bands lie at or near their edges, and where its own levels pointed to a narrower gap. So a place that symmetry doesn't fix is usually taken from those bands, and is only rough.", "That is with the moments along c, and is only an estimate, since a magnet's band edges may be other states in the two methods.", "Coordinates of k are in the reciprocal axes of the conventional cell.", "The remaining notes are on the crystal's structure and ground state.", "r²SCAN+U can choose the wrong magnetic order, or give one to a crystal that really has none."], "structure": {"cell": {"a": 7.234, "b": 7.586, "c": 7.631, "beta": 109.59}, "sites": [["Co", "4a", 0, 0, 0], ["Au", "4b", 0, 0.5, 0], ["F", "4e", 0, 0.0536, 0.25], ["F", "8f", 0.0487, 0.2568, 0.9499], ["F", "8f", 0.2034, 0.4355, 0.3969]], "relaxed_in": "r²SCAN+U (U = 2.3 eV on Co)", "starting_structure": "a guess, made by putting other elements into another crystal's structure, and relaxing or resizing it with learned potentials"}, "values": {"band_gap_eV": 2.06, "gap_type": "indirect", "valence_top_at": "near k = (0.44, 0.11, 0.02)", "conduction_bottom_at": "zone-boundary point k = (0, 1, 0)", "least_direct_gap_eV": 2.13, "least_direct_gap_at": "zone-boundary point k = (0, 1, 0)", "band_gap_with_spin_orbit_eV": 2.09, "sizes_of_the_largest_moments_within_atomic_spheres_μB": {"Co": 2.61}}, "ground_state": {"method": "r²SCAN+U", "program": "dft", "energy_above_hull_meV_per_atom": 17, "band_gap_eV": 1.19, "band_gap_with_spin_orbit_eV": 1.23, "magnetic_order": "antiferromagnetic"}, "notes_on_the_results": {"notes": ["The gap with spin–orbit coupling is HSE06's, plus the 0.03 eV that the coupling adds to the gap in r²SCAN+U on this structure."]}, "run_times": {"this_property": ["HSE06 single point with band energies (14 atoms, 45 k-points, bands at 6 k-points, spin-polarised): 69 s on 16 vCPUs (AMD EPYC)."]}}